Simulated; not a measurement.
{"formula": "Mg4TeSe3", "space_group": "R3m", "property": "Seebeck coefficient against doping and temperature", "of": {"carriers": "electrons"}, "method": {"name": "Boltzmann equation at a constant relaxation time, on HSE06's bands with spin–orbit coupling, as our own script fitted them to its levels and r²SCAN's", "program": "The DFT code and BoltzTraP2 26.3.1", "known_error": "In our only tests with gaps over 1 eV in r²SCAN, on three oxides and TiCoSb, whose gaps reach 2.2 eV, it fell short of all 14 measured coefficients, typically by a third. Our checks add no k-points between the lines that a note describes, so a value can occasionally be off by several times what they show, above all where many bands cross near an edge, as in a supercell."}, "notes": ["Each mass is that of one parabolic band with as many electrons and the same conductivity or Seebeck coefficient.", "The values without an axis are for grains of all orientations side by side.", "While one sign of carrier conducts, the coefficient depends on how the relaxation time changes with energy, and not on its length. The second set of values has scattering in proportion to the density of states, which in doped crystals missed measurements by more, nearly always falling short, and sometimes had the wrong sign.", "Doping only moves the Fermi level in the static crystal's bands, which is crude at 10²¹ per cm³. Phonon drag and polarons are left out, and whether the crystal can be so doped or so heated isn't calculated.", "The remaining notes are on the crystal's structure and ground state.", "The gap in r²SCAN+rVV10 is typically 20 to 30% too narrow, by our tests.", "With spin–orbit coupling a gap in r²SCAN+rVV10 is usually too narrow, so it needn't be nearer the real one than the gap without."], "caution": "Some of these results are doubtful; see the notes after them.", "values": {"net_doping_per_cm3": [1e+18, 1e+19, 1e+20, 1e+21], "seebeck_coefficient_microvolt_per_K": {"300 K": [-294, -121, -31, null], "600 K": [-384, -195, -62, null], "900 K": [-438, -246, -93, null]}, "seebeck_coefficient_with_scattering_by_density_of_states_microvolt_per_K": {"300 K": [-249, -86, -14, null], "600 K": [-334, -150, -29, null], "900 K": [-384, -194, -44, null]}, "seebeck_coefficient_by_axis_microvolt_per_K": {"a": {"300 K": [-294, -121, -32, null], "600 K": [-384, -196, -63, null], "900 K": [-439, -247, -96, null]}, "c": {"300 K": [-294, -121, -30, null], "600 K": [-383, -195, -59, null], "900 K": [-436, -244, -88, null]}}, "conductivity_over_relaxation_time_1e18_per_ohm_m_s": {"300 K": [0.13, 1.3, 11, null], "600 K": [0.12, 1.2, 11, null], "900 K": [0.12, 1.2, 10, null]}, "conductivity_over_relaxation_time_by_axis_1e18_per_ohm_m_s": {"a": {"300 K": [0.13, 1.3, 11, null], "600 K": [0.12, 1.2, 11, null], "900 K": [0.12, 1.2, 10, null]}, "c": {"300 K": [0.13, 1.3, 11, null], "600 K": [0.13, 1.2, 11, null], "900 K": [0.12, 1.2, 10, null]}}, "fermi_level_above_the_conduction_band_bottom_eV": {"300 K": [-0.02, 0.07, 0.34, null], "600 K": [-0.1, 0.04, 0.33, null], "900 K": [-0.2, 0.0, 0.31, null]}, "conductivity_mass_in_electron_masses": {"300 K": [0.22, 0.22, 0.26, null], "600 K": [0.23, 0.23, 0.27, null], "900 K": [0.24, 0.24, 0.27, null]}, "seebeck_mass_in_electron_masses": {"300 K": [0.21, 0.21, 0.22, null], "600 K": [0.21, 0.21, 0.23, null], "900 K": [0.22, 0.22, 0.24, null]}, "highest_power_factor_over_relaxation_time_1e10_W_per_m_K2_s": {"300 K": 1.9, "600 K": 5.1, "900 K": 9.7}, "doping_at_that_power_factor_per_cm3": {"300 K": 9e+18, "600 K": 2e+19, "900 K": 2e+20}, "seebeck_coefficient_at_that_power_factor_microvolt_per_K": {"300 K": -130, "600 K": -136, "900 K": -71}, "with_a_coefficient_of_at_least_100_microvolt_per_K": {"highest_power_factor_over_relaxation_time_1e10_W_per_m_K2_s": {"900 K": 9.3}, "doping_at_that_power_factor_per_cm3": {"900 K": 5e+19}, "seebeck_coefficient_at_that_power_factor_microvolt_per_K": {"900 K": -132}}, "gap_of_these_bands_eV": 2.17}, "structure": {"cell": {"a": 4.278, "c": 42.019}, "sites": [["Mg", "3a", 0, 0, 0], ["Mg", "3a", 0, 0, 0.2403], ["Mg", "3a", 0, 0, 0.4936], ["Mg", "3a", 0, 0, 0.7467], ["Te", "3a", 0, 0, 0.3065], ["Se", "3a", 0, 0, 0.0611], ["Se", "3a", 0, 0, 0.5547], ["Se", "3a", 0, 0, 0.8078]], "relaxed_in": "r²SCAN+rVV10", "starting_structure": "a calculated one, made by putting other elements into a structure from the Materials Project or the Crystallography Open Database and relaxing it with the learned potential PET-OMat"}, "ground_state": {"method": "r²SCAN+rVV10", "program": "dft", "energy_above_hull_meV_per_atom": 38, "magnetic_order": "none"}, "notes_on_the_results": {"notes": ["The bands are r²SCAN's, corrected by a fit to HSE06's own levels at 42 k-points. Near the edges the fit misses a point that is left out of it by about 1 meV, on average.", "The bands have a gap of 2.17 eV, against a gap of 1.96 eV in r²SCAN with spin–orbit coupling.", "The sums count the calculated bands' states within 1.2 eV of the band edges, with BoltzTraP2's limit on the Fermi function's argument (fd._FD_XMAX) set to 60. For the second set, our script finds the mean squared velocity at each energy in bins of 0.005 meV, on up to eight randomly shifted k-meshes.", "BoltzTraP2 interpolated the bands from 325 k-points that symmetry leaves distinct, and misses further points near the edges by about 1 meV. The crystal's lattice planes lie up to 14.0 Å apart, so each k-point near a band edge was put on a line of 16 across the zone, at right angles to those planes. As a check, the sums were repeated with lines of half as many, and with a Fourier series that is smoother from one line to the next, each time with other random shifts. That changes the given tables of Seebeck coefficients and conductivities by 1% or less, with a coefficient's size taken as at least 86 μV/K and at most 500.", "A null Seebeck coefficient at one doping is where the Fermi level would lie over 0.5 eV beyond the gap, which wasn't calculated.", "The highest power factor is sought among the dopings of 10¹⁷ to 10²¹ per cm³ that give the coefficient the carriers' own sign, and leave the Fermi level within 0.5 eV of the gap. At 900 K it is still rising at one of those limits. At 900 K its coefficient is under 100 μV/K in size, so the carriers' own conduction of heat would leave a poor thermoelectric."]}, "run_times": {"this_property": ["r²SCAN single point, 2 runs (8 atoms): 9 s (49 k-points) and 17 s (196 k-points) on 4 vCPUs (AMD EPYC).", "r²SCAN single point with band energies, 2 runs (8 atoms, 49 k-points): 11 s (bands at 8 k-points) and 24 s (bands at 41 k-points) on 4 vCPUs (AMD EPYC).", "r²SCAN+SOC single point with band energies, 5 runs (8 atoms, 49 k-points): from 42 s (bands at 27 k-points) to 3.5 min (bands at 134 k-points) on 16 vCPUs, summing to 9.0 min.", "r²SCAN+SOC single point with band energies (8 atoms, 49 k-points, bands at 4 k-points): 65 s on 4 vCPUs (AMD EPYC).", "Gaussian-process model of a hybrid's correction to the bands, 3 runs: 1 to 2 s each on 4 vCPUs (AMD EPYC), summing to 4 s.", "HSE06+SOC single point with band energies, 2 runs (8 atoms, 16 k-points, light settings): 4.7 min (bands at 21 k-points) and 6.9 min (bands at 17 k-points) on 16 vCPUs (AMD EPYC).", "BoltzTraP2, band interpolation and Boltzmann transport, 3 runs (8 atoms, 8 bands): from 16 s (173 irreducible k-points) to 27 s (325 irreducible k-points) on 4 vCPUs (AMD EPYC), summing to 69 s.", "Together these used 5.7 vCPU-hours."]}}